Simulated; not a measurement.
{"formula": "Li5MnCl8", "space_group": "Cmmm", "property": "altermagnetism and spin splitting", "method": {"name": "r²SCAN+U (U = 1.7 eV on Mn)", "program": "dft", "known_error": "Its classing of a given order agreed with a second analysis for all 137 antiferromagnets in our tests, so it is as sure as the calculated order and structure."}, "notes": ["These values belong to the calculated collinear order, which may well not be the real one, and another order would have others.", "The remaining notes are on the crystal's structure and ground state.", "In our tests on five chlorides and bromides, the gap in r²SCAN with a U was up to 1.5 eV too narrow.", "r²SCAN+U can choose the wrong magnetic order, or give one to a crystal that really has none."], "structure": {"cell": {"a": 7.12, "b": 10.662, "c": 7.11}, "sites": [["Li", "2a", 0, 0, 0], ["Li", "8m", 0.25, 0.25, 0.2429], ["Mn", "2d", 0, 0, 0.5], ["Cl", "4i", 0, 0.243, 0], ["Cl", "4j", 0, 0.242, 0.5], ["Cl", "8o", 0.231, 0, 0.2685]], "relaxed_in": "r²SCAN+U (U = 1.7 eV on Mn)", "starting_structure": "a calculated one, made by putting other elements into a structure from the Materials Project or the Crystallography Open Database and relaxing it with the learned potential PET-OMat"}, "values": {"is_altermagnet": false, "largest_spin_moment_within_a_sphere_μB": 3.79}, "ground_state": {"method": "r²SCAN+U", "program": "dft", "energy_above_hull_meV_per_atom": 4, "magnetic_order": "antiferromagnetic"}, "notes_on_the_results": {"notes": ["In the calculated order, spins are opposed in all of the Mn–Mn pairs at 6.41 Å and in half at 7.11 Å. The real crystal's pattern can be another.", "It isn't an altermagnet, since a translation takes one spin's atoms to the other's, which makes the two spins' bands the same at every k-point. None of the orders that were searched is one."]}}